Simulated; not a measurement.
{"series": "Binding of C₂H₃O₂⁻, to give Y(III) with n × acetate, at a net charge of +3 − n", "what_changes": "the number of ligands, n", "about": "These values are gathered from the members' own records, and the series may have further members that aren't given here. A pair of members is compared in the methods that have both. The methods disagree on it if two put it in opposite orders, each by more than any stated margin, and it's otherwise too close to tell if one is within that margin. Signs are counted likewise. A percentage is null where the mean size is within the margin. Agreement between methods doesn't show that they're right.", "quantities": [{"quantity": "log₁₀ K of binding, with 12 outer waters", "methods_and_checks": ["Single points in def2-TZVPD and SMD water, with any CCSD(T) in a local approximation (DLPNO) and near its basis limit, on B3LYP-D4's structures and vibrations of the lowest forms that a learned potential proposed, at 25 °C. Any CCSD(T) has ωB97M-V's outer waters. All methods share their arrangements, which scatter by about 6 kJ/mol a solute, so small differences between members may be chance. Against 553 binding constants that were measured, or follow from measured constants, ωB97M-V's values with 12 outer waters were 2.5 powers of ten off on average (50% of their mean size), with a mean error of +1.8. The other methods' average misses were: PBE0-D3(BJ) 3.3, r²SCAN-D4 2.9, CCSD(T) 2.5 (on 131). Between like-charged cases that differ only in the ion or the ligand, the 2741 changes were off by 67% of their measured mean size, and 92% of the 1754 of a power of ten or more had the right sign. Within one oxidation state, the 2708 changes were off by 67% of their measured mean size, and 92% of the 1736 of a power of ten or more had the right sign. The check of ωB97M-V, whose marks were 2 powers of ten, 50% and 85%, was missed."], "members": [{"member": "n = 1", "note": "[Y(H₂O)₈]³⁺ + C₂H₃O₂⁻ ⇌ [Y(C₂H₃O₂)(H₂O)₆]²⁺ + 2 H₂O.", "ωB97M-V": 4.4, "PBE0-D3(BJ)": 6.3, "r²SCAN-D4": 4.9, "CCSD(T)": 5.5}, {"member": "n = 2", "note": "[Y(C₂H₃O₂)(H₂O)₆]²⁺ + C₂H₃O₂⁻ ⇌ [Y(C₂H₃O₂)₂(H₂O)₅]⁺ + H₂O.", "ωB97M-V": 1.5, "PBE0-D3(BJ)": -0.6, "r²SCAN-D4": 0.9}], "agreement": {"margin": 0.5, "all methods": {"on_each_member's_sign": {"agree": 1, "disagree": 1}, "on_each_pair's_order": {"agree": 1, "disagree": 0}}, "PBE0-D3(BJ) against ωB97M-V": {"on_each_member's_sign": {"agree": 1, "disagree": 1}, "on_each_pair's_order": {"agree": 1, "disagree": 0}, "mean_difference": -0.1, "mean_absolute_difference_as_percent_of_the_mean_size": 67.8, "mean_absolute_difference_in_changes_between_members_as_percent_of_their_mean_size": 137.9}, "r²SCAN-D4 against ωB97M-V": {"on_each_member's_sign": {"agree": 2, "disagree": 0}, "on_each_pair's_order": {"agree": 1, "disagree": 0}, "mean_difference": -0.05, "mean_absolute_difference_as_percent_of_the_mean_size": 18.6, "mean_absolute_difference_in_changes_between_members_as_percent_of_their_mean_size": 37.9}}}, {"quantity": "log₁₀ K of binding, with no outer waters", "methods_and_checks": ["Single points in def2-TZVPD and SMD water, with any CCSD(T) in a local approximation (DLPNO) and near its basis limit, on B3LYP-D4's structures and vibrations of the lowest forms that a learned potential proposed, at 25 °C. Each species' form was chosen by ωB97M-V, allowing for outer waters, and so needn't be its lowest without them, or in another method. Against 553 binding constants that were measured, or follow from measured constants, ωB97M-V's values with no outer waters were 9.3 powers of ten off on average (185% of their mean size), with a mean error of +9.3. The other methods' average misses were: PBE0-D3(BJ) 10.0, r²SCAN-D4 10.1, LC-ωPBE-D3(BJ) 10.4, CCSD(T) 9.1 (on 188). Between like-charged cases that differ only in the ion or the ligand, the 2741 changes were off by 121% of their measured mean size, and 93% of the 1754 of a power of ten or more had the right sign. Within one oxidation state, the 2708 changes were off by 120% of their measured mean size, and 93% of the 1736 of a power of ten or more had the right sign. The check of ωB97M-V, whose marks were 2 powers of ten, 50% and 85%, was missed."], "members": [{"member": "n = 1", "note": "[Y(H₂O)₈]³⁺ + C₂H₃O₂⁻ ⇌ [Y(C₂H₃O₂)(H₂O)₆]²⁺ + 2 H₂O.", "ωB97M-V": 8.0, "PBE0-D3(BJ)": 7.9, "r²SCAN-D4": 8.1, "LC-ωPBE-D3(BJ)": 8.1, "CCSD(T)": 9.1}, {"member": "n = 2", "note": "[Y(C₂H₃O₂)(H₂O)₆]²⁺ + C₂H₃O₂⁻ ⇌ [Y(C₂H₃O₂)₂(H₂O)₅]⁺ + H₂O.", "ωB97M-V": 8.3, "PBE0-D3(BJ)": 7.1, "r²SCAN-D4": 8.5, "LC-ωPBE-D3(BJ)": 7.2}], "agreement": {"margin": 0.5, "all methods": {"on_each_member's_sign": {"agree": 2, "disagree": 0}, "on_each_pair's_order": {"agree": 0, "disagree": 0, "too_close_to_tell": 1}}, "PBE0-D3(BJ) against ωB97M-V": {"on_each_member's_sign": {"agree": 2, "disagree": 0}, "on_each_pair's_order": {"agree": 0, "disagree": 0, "too_close_to_tell": 1}, "mean_difference": -0.65, "mean_absolute_difference_as_percent_of_the_mean_size": 8.0, "mean_absolute_difference_in_changes_between_members_as_percent_of_their_mean_size": null}, "r²SCAN-D4 against ωB97M-V": {"on_each_member's_sign": {"agree": 2, "disagree": 0}, "on_each_pair's_order": {"agree": 0, "disagree": 0, "too_close_to_tell": 1}, "mean_difference": 0.15, "mean_absolute_difference_as_percent_of_the_mean_size": 1.8, "mean_absolute_difference_in_changes_between_members_as_percent_of_their_mean_size": null}, "LC-ωPBE-D3(BJ) against ωB97M-V": {"on_each_member's_sign": {"agree": 2, "disagree": 0}, "on_each_pair's_order": {"agree": 0, "disagree": 0, "too_close_to_tell": 1}, "mean_difference": -0.5, "mean_absolute_difference_as_percent_of_the_mean_size": 7.4, "mean_absolute_difference_in_changes_between_members_as_percent_of_their_mean_size": null}}}, {"quantity": "the product's shortest bond from the centre to that ligand, in Å", "methods_and_checks": ["B3LYP-D4 in C-PCM water, with no outer waters. Each species' form was chosen by ωB97M-V, allowing for outer waters, and so needn't be its lowest without them, or in another method."], "members": [{"member": "n = 1", "note": "In [Y(C₂H₃O₂)(H₂O)₆]²⁺.", "B3LYP-D4": 2.367}, {"member": "n = 2", "note": "In [Y(C₂H₃O₂)₂(H₂O)₅]⁺.", "B3LYP-D4": 2.411}]}]}